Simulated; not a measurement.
{"series": "A molecule breaks one of a surface atom's bonds (the proton's relay: none; the surface: α-cristobalite SiO₂(101) with 4.9 single silanols per nm²; the site: 1; the bond: to *NH (a back bond); the atom's end groups: F; the atom's bonds to the solid: 3; the atom's replaced neighbours: 2 NH)", "what_changes": "the etchant", "about": "These values are gathered from the members' own records, and the series may have further members that aren't given here. A pair of members is compared in the methods that have both. The methods disagree on it if two put it in opposite orders, each by more than any stated margin, and it's otherwise too close to tell if one is within that margin. Signs are counted likewise. A percentage is null where the mean size is within the margin. Agreement between methods doesn't show that they're right.", "quantities": [{"quantity": "the barrier from the lowest earlier minimum on the surface to the saddle, in eV", "methods_and_checks": ["Plane-wave PAW DFT on slabs in the DFT code, with no zero-point terms. A learned potential proposed the structures, r²SCAN+rVV10 converged them, and any other method is a single point on those. Where 17 saddles from the same search were set against experiments, mostly for small molecules on silicon and metals, r²SCAN+rVV10's energy from the gas was off by 0.38 eV on average (70% of their mean size), and too low in 16. Against seven measured activation energies of eliminations from silanes, halodisilanes and germanes in the gas, r²SCAN+rVV10 with zero-point terms was off by 0.18 eV on average (8%), and missed our mark on the changes between like reactions (0.28 eV off, or about 100% of their mean size). On those molecules ωB97M-V (7%) and CCSD(T) (5%) met our marks. The highest step of one atom's removal didn't predict the measured activation energies of eight whole etches of Si and SiO₂, and missed our mark. Three of those, all by halogens or their atoms, had a stage for which no path to a stable product was found, and the other five were off by 0.8 eV on average (about 80%). RPBE has no dispersion term, so can put a state that dispersion binds, as it does a large adsorbed molecule, far too high. The methods' agreement is therefore also counted without it. A value “on a cluster” is a hybrid's on the slab, corrected to the named method on a cluster that is cut from it, and so isn't independent of that hybrid's."], "members": [{"member": "CH₃F", "note": "Its own record lists a doubt. DFT also followed a path whose top lies 0.31 eV lower. It was passed over for a side reaction or for its product, so there may be an easier way.", "r²SCAN+rVV10": 3.0, "CCSD(T) on a cluster": 3.27, "HSE06-D3(BJ)": 3.3, "rev-vdW-DF2": 2.91, "RPBE": 3.2, "ωB97M-V": 3.21}, {"member": "HCl", "note": "Only a part of the step has a saddle. The bond may stay as a dative one, so this is an addition across it."}, {"member": "HF", "note": "Its own record lists a doubt. The bond may stay as a dative one, so this is an addition across it.", "r²SCAN+rVV10": 0.98, "CCSD(T) on a cluster": 1.18, "HSE06-D3(BJ)": 1.06, "rev-vdW-DF2": 0.94, "RPBE": 0.99, "ωB97M-V": 1.08}, {"member": "H₂O", "r²SCAN+rVV10": 1.4, "CCSD(T) on a cluster": 1.56, "HSE06-D3(BJ)": 1.47, "rev-vdW-DF2": 1.34, "RPBE": 1.46, "ωB97M-V": 1.5}], "agreement": {"margin": 0.03, "all methods but CCSD(T) on a cluster and RPBE": {"on_each_member's_sign": {"agree": 3, "disagree": 0}, "on_each_pair's_order": {"agree": 3, "disagree": 0}}, "all methods": {"on_each_member's_sign": {"agree": 3, "disagree": 0}, "on_each_pair's_order": {"agree": 3, "disagree": 0}}, "HSE06-D3(BJ) against r²SCAN+rVV10": {"on_each_member's_sign": {"agree": 3, "disagree": 0}, "on_each_pair's_order": {"agree": 3, "disagree": 0}, "mean_difference": 0.15, "mean_absolute_difference_as_percent_of_the_mean_size": 8.4, "mean_absolute_difference_in_changes_between_members_as_percent_of_their_mean_size": 11.4}, "rev-vdW-DF2 against r²SCAN+rVV10": {"on_each_member's_sign": {"agree": 3, "disagree": 0}, "on_each_pair's_order": {"agree": 3, "disagree": 0}, "mean_difference": -0.0633, "mean_absolute_difference_as_percent_of_the_mean_size": 3.5, "mean_absolute_difference_in_changes_between_members_as_percent_of_their_mean_size": 2.5}, "ωB97M-V against r²SCAN+rVV10": {"on_each_member's_sign": {"agree": 3, "disagree": 0}, "on_each_pair's_order": {"agree": 3, "disagree": 0}, "mean_difference": 0.137, "mean_absolute_difference_as_percent_of_the_mean_size": 7.6, "mean_absolute_difference_in_changes_between_members_as_percent_of_their_mean_size": 5.4}, "CCSD(T) on a cluster against r²SCAN+rVV10": {"on_each_member's_sign": {"agree": 3, "disagree": 0}, "on_each_pair's_order": {"agree": 3, "disagree": 0}, "mean_difference": 0.21, "mean_absolute_difference_as_percent_of_the_mean_size": 11.7, "mean_absolute_difference_in_changes_between_members_as_percent_of_their_mean_size": 5.4}, "RPBE against r²SCAN+rVV10": {"on_each_member's_sign": {"agree": 3, "disagree": 0}, "on_each_pair's_order": {"agree": 3, "disagree": 0}, "mean_difference": 0.09, "mean_absolute_difference_as_percent_of_the_mean_size": 5.0, "mean_absolute_difference_in_changes_between_members_as_percent_of_their_mean_size": 9.4}}}, {"quantity": "the largest rise on the whole way from the reactants to the products, any desorption included, in eV", "methods_and_checks": ["Plane-wave PAW DFT on slabs in the DFT code, with no zero-point terms. A learned potential proposed the structures, r²SCAN+rVV10 converged them, and any other method is a single point on those. Where 17 saddles from the same search were set against experiments, mostly for small molecules on silicon and metals, r²SCAN+rVV10's energy from the gas was off by 0.38 eV on average (70% of their mean size), and too low in 16. Against seven measured activation energies of eliminations from silanes, halodisilanes and germanes in the gas, r²SCAN+rVV10 with zero-point terms was off by 0.18 eV on average (8%), and missed our mark on the changes between like reactions (0.28 eV off, or about 100% of their mean size). On those molecules ωB97M-V (7%) and CCSD(T) (5%) met our marks. The highest step of one atom's removal didn't predict the measured activation energies of eight whole etches of Si and SiO₂, and missed our mark. Three of those, all by halogens or their atoms, had a stage for which no path to a stable product was found, and the other five were off by 0.8 eV on average (about 80%). RPBE has no dispersion term, so can put a state that dispersion binds, as it does a large adsorbed molecule, far too high. The methods' agreement is therefore also counted without it. A value “on a cluster” is a hybrid's on the slab, corrected to the named method on a cluster that is cut from it, and so isn't independent of that hybrid's."], "members": [{"member": "CH₃F", "note": "Its own record lists a doubt.", "r²SCAN+rVV10": 3.0, "CCSD(T) on a cluster": 3.27, "HSE06-D3(BJ)": 3.3, "rev-vdW-DF2": 2.91, "RPBE": 3.2, "ωB97M-V": 3.21}, {"member": "HCl", "note": "Only a part of the step has a saddle. The bond may stay as a dative one, so this is an addition across it."}, {"member": "HF", "note": "Its own record lists a doubt. The bond may stay as a dative one, so this is an addition across it.", "r²SCAN+rVV10": 0.98, "CCSD(T) on a cluster": 1.18, "HSE06-D3(BJ)": 1.06, "rev-vdW-DF2": 0.94, "RPBE": 0.99, "ωB97M-V": 1.08}, {"member": "H₂O", "r²SCAN+rVV10": 1.4, "CCSD(T) on a cluster": 1.56, "HSE06-D3(BJ)": 1.47, "rev-vdW-DF2": 1.34, "RPBE": 1.46, "ωB97M-V": 1.5}], "agreement": {"margin": 0.03, "all methods but CCSD(T) on a cluster and RPBE": {"on_each_member's_sign": {"agree": 3, "disagree": 0}, "on_each_pair's_order": {"agree": 3, "disagree": 0}}, "all methods": {"on_each_member's_sign": {"agree": 3, "disagree": 0}, "on_each_pair's_order": {"agree": 3, "disagree": 0}}, "HSE06-D3(BJ) against r²SCAN+rVV10": {"on_each_member's_sign": {"agree": 3, "disagree": 0}, "on_each_pair's_order": {"agree": 3, "disagree": 0}, "mean_difference": 0.15, "mean_absolute_difference_as_percent_of_the_mean_size": 8.4, "mean_absolute_difference_in_changes_between_members_as_percent_of_their_mean_size": 11.4}, "rev-vdW-DF2 against r²SCAN+rVV10": {"on_each_member's_sign": {"agree": 3, "disagree": 0}, "on_each_pair's_order": {"agree": 3, "disagree": 0}, "mean_difference": -0.0633, "mean_absolute_difference_as_percent_of_the_mean_size": 3.5, "mean_absolute_difference_in_changes_between_members_as_percent_of_their_mean_size": 2.5}, "ωB97M-V against r²SCAN+rVV10": {"on_each_member's_sign": {"agree": 3, "disagree": 0}, "on_each_pair's_order": {"agree": 3, "disagree": 0}, "mean_difference": 0.137, "mean_absolute_difference_as_percent_of_the_mean_size": 7.6, "mean_absolute_difference_in_changes_between_members_as_percent_of_their_mean_size": 5.4}, "CCSD(T) on a cluster against r²SCAN+rVV10": {"on_each_member's_sign": {"agree": 3, "disagree": 0}, "on_each_pair's_order": {"agree": 3, "disagree": 0}, "mean_difference": 0.21, "mean_absolute_difference_as_percent_of_the_mean_size": 11.7, "mean_absolute_difference_in_changes_between_members_as_percent_of_their_mean_size": 5.4}, "RPBE against r²SCAN+rVV10": {"on_each_member's_sign": {"agree": 3, "disagree": 0}, "on_each_pair's_order": {"agree": 3, "disagree": 0}, "mean_difference": 0.09, "mean_absolute_difference_as_percent_of_the_mean_size": 5.0, "mean_absolute_difference_in_changes_between_members_as_percent_of_their_mean_size": 9.4}}}, {"quantity": "the saddle's energy from the gas, in eV", "methods_and_checks": ["Plane-wave PAW DFT on slabs in the DFT code, with no zero-point terms. A learned potential proposed the structures, r²SCAN+rVV10 converged them, and any other method is a single point on those. Where 17 saddles from the same search were set against experiments, mostly for small molecules on silicon and metals, r²SCAN+rVV10's energy from the gas was off by 0.38 eV on average (70% of their mean size), and too low in 16. Against seven measured activation energies of eliminations from silanes, halodisilanes and germanes in the gas, r²SCAN+rVV10 with zero-point terms was off by 0.18 eV on average (8%), and missed our mark on the changes between like reactions (0.28 eV off, or about 100% of their mean size). On those molecules ωB97M-V (7%) and CCSD(T) (5%) met our marks. The highest step of one atom's removal didn't predict the measured activation energies of eight whole etches of Si and SiO₂, and missed our mark. Three of those, all by halogens or their atoms, had a stage for which no path to a stable product was found, and the other five were off by 0.8 eV on average (about 80%). RPBE has no dispersion term, so can put a state that dispersion binds, as it does a large adsorbed molecule, far too high. The methods' agreement is therefore also counted without it. A value “on a cluster” is a hybrid's on the slab, corrected to the named method on a cluster that is cut from it, and so isn't independent of that hybrid's."], "members": [{"member": "CH₃F", "note": "Its own record lists a doubt.", "r²SCAN+rVV10": 2.51, "CCSD(T) on a cluster": 2.79, "HSE06-D3(BJ)": 2.83, "rev-vdW-DF2": 2.47, "RPBE": 3.09, "ωB97M-V": 2.73}, {"member": "HCl", "note": "Only a part of the step has a saddle. The bond may stay as a dative one, so this is an addition across it."}, {"member": "HF", "note": "Its own record lists a doubt. The bond may stay as a dative one, so this is an addition across it.", "r²SCAN+rVV10": 0.31, "CCSD(T) on a cluster": 0.58, "HSE06-D3(BJ)": 0.43, "rev-vdW-DF2": 0.32, "RPBE": 0.62, "ωB97M-V": 0.47}, {"member": "H₂O", "r²SCAN+rVV10": 0.73, "CCSD(T) on a cluster": 0.98, "HSE06-D3(BJ)": 0.83, "rev-vdW-DF2": 0.73, "RPBE": 1.13, "ωB97M-V": 0.9}], "agreement": {"margin": 0.03, "all methods but CCSD(T) on a cluster and RPBE": {"on_each_member's_sign": {"agree": 3, "disagree": 0}, "on_each_pair's_order": {"agree": 3, "disagree": 0}}, "all methods": {"on_each_member's_sign": {"agree": 3, "disagree": 0}, "on_each_pair's_order": {"agree": 3, "disagree": 0}}, "HSE06-D3(BJ) against r²SCAN+rVV10": {"on_each_member's_sign": {"agree": 3, "disagree": 0}, "on_each_pair's_order": {"agree": 3, "disagree": 0}, "mean_difference": 0.18, "mean_absolute_difference_as_percent_of_the_mean_size": 15.2, "mean_absolute_difference_in_changes_between_members_as_percent_of_their_mean_size": 10.0}, "rev-vdW-DF2 against r²SCAN+rVV10": {"on_each_member's_sign": {"agree": 3, "disagree": 0}, "on_each_pair's_order": {"agree": 3, "disagree": 0}, "mean_difference": -0.01, "mean_absolute_difference_as_percent_of_the_mean_size": 1.4, "mean_absolute_difference_in_changes_between_members_as_percent_of_their_mean_size": 2.3}, "ωB97M-V against r²SCAN+rVV10": {"on_each_member's_sign": {"agree": 3, "disagree": 0}, "on_each_pair's_order": {"agree": 3, "disagree": 0}, "mean_difference": 0.183, "mean_absolute_difference_as_percent_of_the_mean_size": 15.5, "mean_absolute_difference_in_changes_between_members_as_percent_of_their_mean_size": 2.7}, "CCSD(T) on a cluster against r²SCAN+rVV10": {"on_each_member's_sign": {"agree": 3, "disagree": 0}, "on_each_pair's_order": {"agree": 3, "disagree": 0}, "mean_difference": 0.267, "mean_absolute_difference_as_percent_of_the_mean_size": 22.5, "mean_absolute_difference_in_changes_between_members_as_percent_of_their_mean_size": 1.4}, "RPBE against r²SCAN+rVV10": {"on_each_member's_sign": {"agree": 3, "disagree": 0}, "on_each_pair's_order": {"agree": 3, "disagree": 0}, "mean_difference": 0.43, "mean_absolute_difference_as_percent_of_the_mean_size": 36.3, "mean_absolute_difference_in_changes_between_members_as_percent_of_their_mean_size": 12.3}}}, {"quantity": "the adsorption energy, in eV", "methods_and_checks": ["Plane-wave PAW DFT on slabs in the DFT code, with no zero-point terms. A learned potential proposed the structures, r²SCAN+rVV10 converged them, and any other method is a single point on those. Where 17 saddles from the same search were set against experiments, mostly for small molecules on silicon and metals, r²SCAN+rVV10's energy from the gas was off by 0.38 eV on average (70% of their mean size), and too low in 16. Against seven measured activation energies of eliminations from silanes, halodisilanes and germanes in the gas, r²SCAN+rVV10 with zero-point terms was off by 0.18 eV on average (8%), and missed our mark on the changes between like reactions (0.28 eV off, or about 100% of their mean size). On those molecules ωB97M-V (7%) and CCSD(T) (5%) met our marks. The highest step of one atom's removal didn't predict the measured activation energies of eight whole etches of Si and SiO₂, and missed our mark. Three of those, all by halogens or their atoms, had a stage for which no path to a stable product was found, and the other five were off by 0.8 eV on average (about 80%). RPBE has no dispersion term, so can put a state that dispersion binds, as it does a large adsorbed molecule, far too high. The methods' agreement is therefore also counted without it. A value “on a cluster” is a hybrid's on the slab, corrected to the named method on a cluster that is cut from it, and so isn't independent of that hybrid's."], "members": [{"member": "CH₃F", "note": "Its own record lists a doubt.", "r²SCAN+rVV10": -0.48, "CCSD(T) on a cluster": -0.47, "HSE06-D3(BJ)": -0.47, "rev-vdW-DF2": -0.44, "RPBE": -0.11, "ωB97M-V": -0.48}, {"member": "HCl", "note": "Its own record lists a doubt. The bond may stay as a dative one, so this is an addition across it.", "r²SCAN+rVV10": -0.49, "CCSD(T) on a cluster": -0.44, "HSE06-D3(BJ)": -0.5, "rev-vdW-DF2": -0.47, "RPBE": -0.17, "ωB97M-V": -0.44}, {"member": "HF", "note": "Its own record lists a doubt. The bond may stay as a dative one, so this is an addition across it.", "r²SCAN+rVV10": -0.68, "CCSD(T) on a cluster": -0.61, "HSE06-D3(BJ)": -0.62, "rev-vdW-DF2": -0.62, "RPBE": -0.37, "ωB97M-V": -0.61}, {"member": "H₂O", "r²SCAN+rVV10": -0.66, "CCSD(T) on a cluster": -0.58, "HSE06-D3(BJ)": -0.64, "rev-vdW-DF2": -0.62, "RPBE": -0.33, "ωB97M-V": -0.6}], "agreement": {"margin": 0.03, "all methods but CCSD(T) on a cluster and RPBE": {"on_each_member's_sign": {"agree": 4, "disagree": 0}, "on_each_pair's_order": {"agree": 4, "disagree": 0, "too_close_to_tell": 2}}, "all methods": {"on_each_member's_sign": {"agree": 4, "disagree": 0}, "on_each_pair's_order": {"agree": 4, "disagree": 1, "too_close_to_tell": 1}}, "HSE06-D3(BJ) against r²SCAN+rVV10": {"on_each_member's_sign": {"agree": 4, "disagree": 0}, "on_each_pair's_order": {"agree": 4, "disagree": 0, "too_close_to_tell": 2}, "mean_difference": 0.02, "mean_absolute_difference_as_percent_of_the_mean_size": 4.3, "mean_absolute_difference_in_changes_between_members_as_percent_of_their_mean_size": 28.6}, "rev-vdW-DF2 against r²SCAN+rVV10": {"on_each_member's_sign": {"agree": 4, "disagree": 0}, "on_each_pair's_order": {"agree": 4, "disagree": 0, "too_close_to_tell": 2}, "mean_difference": 0.04, "mean_absolute_difference_as_percent_of_the_mean_size": 6.9, "mean_absolute_difference_in_changes_between_members_as_percent_of_their_mean_size": 15.6}, "ωB97M-V against r²SCAN+rVV10": {"on_each_member's_sign": {"agree": 4, "disagree": 0}, "on_each_pair's_order": {"agree": 4, "disagree": 0, "too_close_to_tell": 2}, "mean_difference": 0.045, "mean_absolute_difference_as_percent_of_the_mean_size": 7.8, "mean_absolute_difference_in_changes_between_members_as_percent_of_their_mean_size": 28.6}, "CCSD(T) on a cluster against r²SCAN+rVV10": {"on_each_member's_sign": {"agree": 4, "disagree": 0}, "on_each_pair's_order": {"agree": 4, "disagree": 0, "too_close_to_tell": 2}, "mean_difference": 0.0525, "mean_absolute_difference_as_percent_of_the_mean_size": 9.1, "mean_absolute_difference_in_changes_between_members_as_percent_of_their_mean_size": 29.9}, "RPBE against r²SCAN+rVV10": {"on_each_member's_sign": {"agree": 4, "disagree": 0}, "on_each_pair's_order": {"agree": 4, "disagree": 0, "too_close_to_tell": 2}, "mean_difference": 0.333, "mean_absolute_difference_as_percent_of_the_mean_size": 57.6, "mean_absolute_difference_in_changes_between_members_as_percent_of_their_mean_size": 24.7}}}, {"quantity": "the reaction energy, in eV"}]}